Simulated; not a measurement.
{"material": "amorphous Ta₅₃Bi₄₇ oxide", "nominal_atomic_percent": {"Bi": 15.51, "O": 67.0, "Ta": 17.49}, "how_its_cells_were_made": "The learned potential PET-MAD-S 1.6 cooled 6 melts of about 101 atoms (starting temperature 4100 to 4500 K) at 91 to 99 K/ps, with its pressure corrected to DFT's, to 45% of their starting temperature, and then to 300 K in a few ps. VASP, in r²SCAN+rVV10 without spin, then relaxed each glass's atoms and volume at 0 K. Springs kept the hot anions from pairing. So fast a quench leaves more disorder than a real glass has, and the composition may really crystallise or unmix.", "cell": "Number 1 of 6. One cell's values scatter about the glass's.", "atoms_in_the_cell": {"Bi": 16, "O": 69, "Ta": 18}, "structure": {"method": "A learned potential's quench, last relaxed in r²SCAN+rVV10 by our DFT code.", "cubic_cell_side_angstrom": 11.642, "positions_angstrom": {"Bi": [[0.33, 8.66, 6.61], [5.71, 0.44, 6.37], [2.83, 9.97, 4.32], [5.02, 8.43, 8.02], [11.58, 3.55, 5.3], [3.13, 3.4, 10.92], [5.58, 5.01, 8.34], [0.88, 0.0, 0.39], [4.66, 11.33, 0.86], [9.03, 0.75, 0.78], [8.62, 10.08, 6.65], [11.16, 3.48, 9.93], [3.25, 0.02, 9.15], [10.81, 9.23, 9.98], [6.06, 3.91, 1.38], [2.38, 8.42, 0.32]], "O": [[7.83, 10.47, 0.5], [7.96, 0.45, 7.26], [9.68, 2.58, 5.76], [10.8, 5.76, 6.21], [8.13, 6.09, 7.27], [2.09, 2.51, 2.14], [6.75, 5.19, 5.05], [7.26, 8.56, 10.87], [0.19, 5.29, 8.96], [8.84, 9.92, 8.99], [1.0, 4.74, 3.12], [7.69, 5.08, 0.72], [6.88, 8.71, 6.96], [10.43, 7.59, 8.29], [5.21, 1.12, 9.09], [8.99, 6.94, 2.39], [6.75, 2.22, 0.3], [1.97, 9.93, 6.23], [8.63, 7.85, 5.14], [7.82, 9.25, 3.01], [10.33, 4.37, 1.92], [2.75, 0.37, 4.03], [11.05, 1.87, 0.86], [5.24, 3.62, 10.24], [2.4, 3.54, 8.88], [4.38, 8.71, 11.22], [4.53, 3.68, 6.77], [11.45, 2.13, 3.55], [5.91, 7.03, 9.44], [0.41, 11.13, 2.56], [0.91, 3.91, 0.1], [7.02, 2.58, 6.19], [11.44, 0.29, 5.71], [5.1, 1.62, 4.73], [4.5, 3.75, 3.62], [3.2, 1.23, 10.93], [11.37, 7.52, 3.92], [1.99, 4.87, 6.59], [5.37, 6.64, 6.82], [4.5, 1.4, 2.02], [2.8, 10.34, 1.2], [5.97, 7.82, 4.44], [2.29, 7.53, 2.46], [9.77, 3.88, 8.09], [4.72, 10.16, 5.32], [11.41, 10.25, 8.01], [0.73, 2.42, 7.06], [1.23, 9.81, 10.74], [10.24, 10.03, 4.51], [1.2, 0.67, 9.09], [1.66, 7.53, 7.86], [7.19, 10.88, 5.1], [11.58, 6.62, 1.06], [6.55, 7.63, 1.38], [10.49, 11.13, 11.32], [9.95, 9.21, 1.84], [7.54, 2.99, 8.8], [3.62, 5.84, 8.96], [2.41, 2.78, 5.07], [4.66, 5.86, 0.19], [9.91, 4.88, 10.8], [9.3, 7.44, 11.57], [9.32, 0.41, 2.9], [5.88, 10.2, 9.13], [10.12, 1.25, 8.26], [7.68, 0.57, 10.22], [3.26, 1.12, 7.29], [7.13, 3.18, 3.17], [5.18, 10.21, 2.6]], "Ta": [[9.69, 8.45, 3.56], [0.3, 3.25, 1.81], [6.45, 2.1, 10.02], [1.92, 5.71, 8.21], [8.21, 8.57, 1.05], [0.76, 6.54, 2.67], [8.65, 2.29, 7.26], [6.21, 9.62, 4.0], [7.04, 6.9, 5.8], [0.06, 0.61, 7.59], [5.61, 7.32, 11.36], [9.96, 5.83, 7.77], [6.09, 3.42, 4.65], [2.82, 2.93, 6.92], [3.4, 2.02, 3.48], [10.91, 0.22, 3.79], [7.43, 10.32, 10.1], [9.47, 5.69, 0.83]]}}, "density": {"method": "The volume that VASP's r²SCAN+rVV10 gave after the learned potential's quench.", "known_error": "It was 4% from the measured density (root mean square) in 45 oxide glasses and dense films.", "g_per_cm3": 8.11}, "thermal_conductivity": {"method": "Calculated by the harmonic theory of Allen and Feldman, in r²SCAN+rVV10 without spin, by our plane-wave PAW DFT code. That relaxed the cell's atoms again at its volume, to 0.003 eV/Å, and found its force constants by perturbation theory, at 500 eV and Γ. They were interpolated to 4×4×4 wavevectors, with the long-ranged forces of the Born charges. A mode's diffusivity sums its couplings to the others by the heat flux, and we gave that sum's delta function a Gaussian's standard deviation of 0.9 meV, which is four spacings of the lower half of the modes. The modes have Bose–Einstein statistics, and the structure is frozen at every temperature. Anharmonicity, the long free paths of sound waves, any electrons' heat and a film's interfaces are left out.", "known_error": "It usually reads low, and it failed its check on films. For about 55 bulk oxide glasses at room temperature, it gave a median 0.8 of the measured value, and 0.65 to 1.1 for eight in ten. About a quarter of those were measured as diffusivities, which we multiplied by our own heat capacities. For 19 oxide and nitride films the median was 0.8 too, but that range was 0.5 to 1.6, and it predicted the changes between one laboratory's films no better than assuming none. In–Zn and In–Ga–Zn oxides read 0.45 to 0.75, and no oxide of Hf or Zr could be checked. Other temperatures are nearly unchecked, and the cold values can be much lower still, as Si₃N₄'s was at 100 K.", "at_300_k_w_per_m_k": 0.605, "along_x_y_and_z_at_300_k_w_per_m_k": [0.608, 0.644, 0.564], "by_temperature_w_per_m_k": {"100 K": 0.319, "150 K": 0.426, "200 K": 0.505, "250 K": 0.563, "300 K": 0.605, "400 K": 0.659, "500 K": 0.69, "600 K": 0.708}}, "dielectric_response": {"method": "Perturbation theory in r²SCAN+rVV10 by our DFT code, on a shifted 2×2×2 mesh, with the ions' part from the harmonic modes at Γ. One soft mode can dominate that part in a cell.", "known_error": "These weren't themselves checked against measurements. In 356 oxide cells both constants were a median 2% above those of a method in VASP, whose static constant erred by about 25% against measured oxides. That one was 1.6 to 1.8 times too high for five of nine films with much La or Zr, and only 0.4 to 0.6 of the four highest measured constants, those of Nb₂O₅, SrTa₂O₆, LaLuO₃ and a bismuth borate.", "electronic_dielectric_constant": 4.65, "static_dielectric_constant": 27.7, "mean_born_charges_e": {"Bi": 4.25, "O": -2.54, "Ta": 5.96}}, "run_times": ["r²SCAN+rVV10 relaxation, perturbation theory with a field and Allen–Feldman sums in our DFT code (103 atoms): 770 s on 16 vCPUs (AMD EPYC)."]}